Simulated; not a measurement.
{"formula": "CaFeF5", "space_group": "C2/c", "property": "magnetic ordering temperature, exchange couplings and magnons", "method": {"name": "r²SCAN+U (U = 2.5 eV on Fe) fit to collinear orders' energies, with a classical Monte Carlo", "program": "The DFT code and UppASD 6.0.2", "known_error": "On oxides and fluorides with a U it was mostly too low, and came within a quarter of the measured ordering temperature for 7 of 9 in our first test but only 1 of 11 in a second, where it gave 0.1 to 2 times the measured one, and it was far too high for a ferromagnetic iodide."}, "notes": ["The couplings are from the energies of collinear orders, with the relaxed crystal held. 16 runs were made, in cells of up to 28 atoms. The k-meshes have 24 to 48 points.", "The Curie–Weiss temperature is much rougher than an ordering temperature, and can have the wrong sign where couplings compete.", "A coupling's neighbours are the number of such pairs that an atom of its first site has, on average.", "With the same couplings, quantum spins S would have mean-field and Curie–Weiss temperatures (S + 1)/S times as large as these classical ones.", "With a U the couplings and magnons may still be too strong. Classical spins order too low, which can hide that in the temperature.", "The remaining notes are on the crystal's structure and ground state.", "In our tests on five chlorides and bromides, the gap in r²SCAN with a U was up to 1.5 eV too narrow. We have tested no fluoride, whose gap may be several eV too narrow.", "r²SCAN+U can choose the wrong magnetic order, or give one to a crystal that really has none."], "caution": "Some of these results are doubtful; see the notes after them.", "values": {"neel_temperature_K": null, "mean_field_temperature_K": 146, "curie_weiss_temperature_K": -151, "model_keeps_the_order": true, "magnon_bandwidth_meV": 15, "fastest_magnon_speed_km_per_s": 8.7, "mean_spins_with_what_they_induce_μB": {"Fe": 5.0}, "chief_couplings": [{"pair": "Fe–Fe", "distance_Å": 3.82, "neighbours": 2, "spins": "opposed", "J_meV": -18.9}, {"pair": "Fe–Fe", "distance_Å": 5.56, "neighbours": 8, "spins": "half opposed", "J_meV": -0.01}, {"pair": "Fe–Fe", "distance_Å": 6.49, "neighbours": 2, "spins": "opposed", "J_meV": -0.32}, {"pair": "Fe–Fe", "distance_Å": 7.53, "neighbours": 4, "spins": "parallel", "J_meV": -0.08}, {"pair": "Fe–Fe", "distance_Å": 7.65, "neighbours": 2, "spins": "parallel", "J_meV": -0.15}]}, "measured": ["Measured on CaFeF5 (P21/c): Curie-Weiss temperature -202 K (powder, magnetic susceptibility)."], "structure": {"cell": {"a": 9.029, "b": 6.488, "c": 7.648, "beta": 115.16}, "sites": [["Ca", "4e", 0, 0.4553, 0.25], ["Fe", "4a", 0, 0, 0], ["F", "4e", 0, 0.0782, 0.25], ["F", "8f", 0.0126, 0.2965, 0.9706], ["F", "8f", 0.2303, 0.022, 0.6191]], "relaxed_in": "r²SCAN+U (U = 2.5 eV on Fe)", "starting_structure": "a calculated one from the Materials Project"}, "ground_state": {"method": "r²SCAN+U", "program": "dft", "energy_above_hull_meV_per_atom": 17, "magnetic_order": "antiferromagnetic"}, "notes_on_the_results": {"notes": ["They are fitted to E = −Σ J e·e over pairs of unit vectors, so a positive J favours parallel spins. There are 7 couplings, out to 7.6 Å, which take in those of longer bonds. The fit misses the energies by 0.00 meV per spin, where those energies span 38 meV per spin.", "All of one atom's couplings add up to: Fe +37.8 meV. In such a sum each counts as positive where it favours this order. In the model, parallel spins lie 38 meV per spin above this order, with the structure held.", "In the model this order is stable against every small turn, so no spiral, canting or other order lies lower.", "In a classical Monte Carlo (UppASD) it orders at 15 K, against 146 K in mean field. Its couplings of over a twentieth of the strongest join the spins only into chains. The Monte Carlo's figure then rests on what little holds the order together, and on the shape of the sample that was simulated, so it isn't given as a value. Whether and where the real crystal orders would also depend on quantum fluctuations and on the anisotropy, which is left out.", "The magnons are from linear spin-wave theory without anisotropy. The long waves' speed in the slowest direction couldn't be settled."]}, "run_times": {"this_property": ["r²SCAN+U single point, 14 runs (28 atoms, spin-polarised): from 8 s to 17 s (both of those: 24 k-points) on 16 vCPUs, summing to 2.7 min.", "r²SCAN+U single point, 2 runs (14 atoms, 48 k-points, spin-polarised): 13 to 15 s each on 4 vCPUs (AMD EPYC).", "UppASD, classical Heisenberg Monte Carlo temperature scan with the model's ground state and spin waves (4 spins and 36 couplings per cell, supercells of some thousands of spins): 16 s on 16 vCPUs (AMD EPYC).", "Together these used 49 vCPU-minutes."]}}